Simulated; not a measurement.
{"formula": "Ba2SnOF6", "space_group": "Cc", "property": "Seebeck coefficient against doping and temperature", "of": {"carriers": "holes"}, "method": {"name": "Boltzmann equation at a constant relaxation time, on r²SCAN's bands with spin–orbit coupling", "program": "The DFT code and BoltzTraP2 26.3.1", "known_error": "In our only tests with gaps over 1 eV in r²SCAN, on three oxides and TiCoSb, whose gaps reach 2.2 eV, it fell short of all 14 measured coefficients, typically by a third."}, "notes": ["BoltzTraP2 interpolated the bands from 101 k-points that symmetry leaves distinct, and misses further points near the edges by about 1 meV.", "Each mass is that of one parabolic band with as many holes and the same conductivity or Seebeck coefficient.", "The values without an axis are for grains of all orientations side by side. In so low a symmetry the axes are the conductivity's principal ones, which are found anew at each doping and temperature.", "While one sign of carrier conducts, the coefficient depends on how the relaxation time changes with energy, and not on its length. The second set of values has scattering in proportion to the density of states, which in doped crystals missed measurements by more, nearly always falling short, and sometimes had the wrong sign.", "The highest power factor is sought among the dopings of 10¹⁷ to 10²¹ per cm³ that give the coefficient the carriers' own sign, and leave the Fermi level within 0.5 eV of the gap.", "Doping only moves the Fermi level in the static crystal's bands, which is crude at 10²¹ per cm³. Phonon drag and polarons are left out, and whether the crystal can be so doped or so heated isn't calculated.", "The remaining notes are on the crystal's structure and ground state.", "The gap of a halide in r²SCAN is typically 25 to 35% too narrow, by our tests."], "caution": "Some of these results are doubtful; see the notes after them.", "structure": {"cell": {"a": 11.584, "b": 9.526, "c": 7.206, "beta": 126.39}, "sites": [["Ba", "4a", 0, 0.1172, 0], ["Ba", "4a", 0.2077, 0.3252, 0.6569], ["Sn", "4a", 0.3835, 0.0018, 0.5587], ["O", "4a", 0.3818, 0.0805, 0.8071], ["F", "4a", 0.0113, 0.1416, 0.379], ["F", "4a", 0.0715, 0.4003, 0.1879], ["F", "4a", 0.1883, 0.0905, 0.8976], ["F", "4a", 0.2838, 0.1834, 0.3826], ["F", "4a", 0.3218, 0.4603, 0.0492], ["F", "4a", 0.4918, 0.1723, 0.2355]], "relaxed_in": "r²SCAN", "starting_structure": "a guess, made by putting other elements into another crystal's structure, and relaxing or resizing it with learned potentials"}, "values": {"net_doping_per_cm3": [1e+18, 1e+19, 1e+20, 1e+21], "seebeck_coefficient_microvolt_per_K": {"300 K": [720, 521, 324, 133], "600 K": [760, 561, 362, 158], "900 K": [781, 582, 384, 181]}, "seebeck_coefficient_with_scattering_by_density_of_states_microvolt_per_K": {"300 K": [667, 469, 276, 114], "600 K": [741, 543, 345, 147], "900 K": [767, 568, 370, 168]}, "seebeck_coefficient_by_axis_microvolt_per_K": {"best conducting": {"300 K": [738, 540, 342, 149], "600 K": [769, 571, 372, 165], "900 K": [782, 584, 384, 179]}, "second": {"300 K": [686, 488, 290, 95], "600 K": [734, 536, 337, 135], "900 K": [773, 574, 376, 178]}, "third": {"300 K": [695, 497, 299, 103], "600 K": [743, 545, 346, 145], "900 K": [784, 586, 388, 191]}}, "conductivity_over_relaxation_time_1e18_per_ohm_m_s": {"300 K": [0.0038, 0.037, 0.37, 3.3], "600 K": [0.0026, 0.026, 0.26, 2.3], "900 K": [0.0019, 0.019, 0.19, 1.7]}, "conductivity_over_relaxation_time_by_axis_1e18_per_ohm_m_s": {"best conducting": {"300 K": [0.0069, 0.069, 0.69, 6.7], "600 K": [0.0055, 0.055, 0.54, 5.0], "900 K": [0.004, 0.04, 0.4, 3.6]}, "second": {"300 K": [0.0023, 0.023, 0.22, 1.6], "600 K": [0.0013, 0.013, 0.12, 1.0], "900 K": [0.00084, 0.0083, 0.082, 0.7]}, "third": {"300 K": [0.002, 0.02, 0.19, 1.5], "600 K": [0.0012, 0.012, 0.11, 0.94], "900 K": [0.00079, 0.0079, 0.078, 0.68]}}, "fermi_level_below_the_valence_band_top_eV": {"300 K": [-0.16, -0.1, -0.03, 0.04], "600 K": [-0.37, -0.25, -0.13, 0.01], "900 K": [-0.59, -0.42, -0.24, -0.04]}, "conductivity_mass_in_electron_masses": {"300 K": [7.5, 7.5, 7.6, 8.6], "600 K": [11, 11, 11, 12], "900 K": [15, 15, 15, 17]}, "seebeck_mass_in_electron_masses": {"300 K": [5.8, 5.8, 5.7, 5.1], "600 K": [3.9, 3.9, 3.9, 3.3], "900 K": [3.1, 3.1, 3.1, 2.7]}, "highest_power_factor_over_relaxation_time_1e10_W_per_m_K2_s": {"300 K": 6.4, "600 K": 6.2, "900 K": 5.5}, "doping_at_that_power_factor_per_cm3": {"300 K": 6e+20, "600 K": 7e+20, "900 K": 8e+20}, "seebeck_coefficient_at_that_power_factor_microvolt_per_K": {"300 K": 177, "600 K": 197, "900 K": 202}, "gap_of_these_bands_eV": 4.92}, "ground_state": {"method": "r²SCAN", "program": "dft", "energy_above_hull_meV_per_atom": 4, "magnetic_order": "none"}, "notes_on_the_results": {"notes": ["The holes are so heavy that they may hop rather than move in bands, which the calculation assumes.", "The bands have a gap of 4.92 eV, against a gap of 4.92 eV without spin–orbit coupling.", "Within 0.3 eV of their top, the valence bands have maxima at the zone-boundary point k = (0, 1, 0) (one valley), at the zone-boundary point k = (0, 1, 0) (one valley, 0.20 eV lower) and at a point near k = (0.47, 0, −0.4) (2 valleys, 0.22 eV lower). Here k is in the reciprocal axes of the conventional cell. Valleys with a barrier of under 15 meV between them count as one."]}, "run_times": {"this_property": ["r²SCAN+SOC single point with band energies, 3 runs (20 atoms, 32 k-points): from 27 s (bands at 24 k-points) to 61 s (bands at 80 k-points) on 16 vCPUs (AMD EPYC), summing to 2.0 min.", "BoltzTraP2, band interpolation and Boltzmann transport (20 atoms, 30 bands, 101 irreducible k-points): 11 s on 4 vCPUs (AMD EPYC).", "BoltzTraP2, band interpolation and search for valleys (20 atoms, 30 bands, 101 irreducible k-points): 3 s on 4 vCPUs (AMD EPYC).", "Together these used 33 vCPU-minutes."]}}